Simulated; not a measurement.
{"formula": "La2Bi4O9", "space_group": "C2", "property": "elastic stiffness", "method": {"name": "r²SCAN, from the stresses under strains of about 1% with the atoms relaxed, at 0 K", "program": "dft", "known_error": "In our tests of r²SCAN on semiconductors and insulators without moments, the bulk modulus was typically 6% from the measured one (167 crystals), and the shear modulus 4%, mostly too high (57)."}, "notes": ["The constants are the independent ones, in Voigt's notation, with x along a and y in the plane of a and b.", "The first three moduli are a polycrystal's, as Hill's means of Reuss's and Voigt's bounds, and they give the sound speeds and the Debye temperature. The hydrostatic bulk modulus is a single crystal's, in the limit of zero pressure. The minimum conductivity is Cahill's estimate of what vibrations alone would carry in the same solid fully disordered, at high temperature, and isn't the crystal's.", "An elastically stable crystal can still have unstable vibrations.", "The values leave out spin–orbit coupling.", "The remaining notes are on the crystal's structure and ground state.", "The gap in r²SCAN is typically 20 to 30% too narrow, by our tests."], "structure": {"cell": {"a": 18.259, "b": 4.041, "c": 6.92, "beta": 97.52}, "sites": [["La", "4c", 0.2437, 0, 0.751], ["Bi", "4c", 0.0774, 0.5328, 0.8745], ["Bi", "4c", 0.0857, 0.997, 0.347], ["O", "2a", 0, 0.9271, 0], ["O", "4c", 0.1024, 0.9452, 0.6813], ["O", "4c", 0.1066, 0.5106, 0.2102], ["O", "4c", 0.1959, 0.4992, 0.9106], ["O", "4c", 0.2016, 0.0071, 0.3874]], "relaxed_in": "r²SCAN", "starting_structure": "a calculated one from the Alexandria database"}, "values": {"bulk_modulus_GPa": 78.5, "shear_modulus_GPa": 30.4, "young_modulus_GPa": 80.7, "poisson_ratio": 0.33, "elastically_stable": true, "elastic_constants_GPa": {"C11": 121, "C12": 49.6, "C13": 58.6, "C22": 118, "C23": 69.7, "C33": 140, "C44": 24.8, "C55": 36.4, "C66": 29.3, "C15": -14.0, "C25": -7.4, "C35": -21.0, "C46": 5.9}, "density_g_per_cm3": 8.25, "hydrostatic_bulk_modulus_GPa": 75.4, "bulk_modulus_bounds_GPa": [75.4, 81.6], "shear_modulus_bounds_GPa": [29.2, 31.5], "universal_anisotropy_index": 0.47, "bulk_over_shear_modulus": 2.59, "young_moduli_along_x_y_z_GPa": [90.6, 78.0, 84.7], "linear_compressibilities_along_x_y_z_per_TPa": [5.31, 4.56, 3.4], "longitudinal_sound_speed_km_per_s": 3.8, "transverse_sound_speed_km_per_s": 1.92, "mean_sound_speed_km_per_s": 2.15, "debye_temperature_K": 250, "minimum_lattice_thermal_conductivity_W_per_m_K": 0.65}, "ground_state": {"method": "r²SCAN", "program": "dft", "energy_above_hull_meV_per_atom": 58, "magnetic_order": "none"}, "run_times": {"this_property": ["r²SCAN relaxation in a fixed cell for the elastic constants, 8 runs (15 atoms, 100 k-points): from 54 s (7 steps) to 8.4 min (6 steps) on 4 vCPUs, summing to 29 min.", "r²SCAN relaxation in a fixed cell for the elastic constants (15 atoms, 100 k-points, 3 steps): 3 s on one H100 GPU.", "Together these used 1.9 vCPU-hours and 3 s of an H100."]}}